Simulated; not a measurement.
{"formula": "Mg3SnCl8", "space_group": "R-3m", "property": "spin–orbit splittings at the band edges", "method": {"name": "r²SCAN with spin–orbit coupling", "program": "dft", "known_error": "In our tests on 11 semiconductors with no atom heavier than tellurium, r²SCAN's split-off energies were typically 5% under the measured ones (in Carrier and Wei, arXiv:cond-mat/0403409), while its gaps are usually too narrow, and its spin splittings have had only one test against measurement (Sakano et al., arXiv:1205.3005)."}, "notes": ["The bands, and so the gap, were made self-consistent with spin–orbit coupling, with no atom moved.", "The crystal has an inversion, which with time reversal keeps every level twofold, so no band's spins are split.", "Coordinates of k are in the reciprocal axes of the conventional cell.", "The remaining notes are on the crystal's structure and ground state.", "The gap of a halide in r²SCAN+rVV10 is typically 25 to 35% too narrow, by our tests."], "structure": {"cell": {"a": 7.61, "c": 17.372}, "sites": [["Mg", "9d", 0.5, 0, 0.5], ["Sn", "3b", 0, 0, 0.5], ["Cl", "6c", 0, 0, 0.2457], ["Cl", "18h", 0.1505, 0.8495, 0.087]], "relaxed_in": "r²SCAN+rVV10", "starting_structure": "a calculated one from the Alexandria database"}, "values": {"r²SCAN_gap_without_the_coupling_eV": 3.41, "r²SCAN_gap_with_the_coupling_eV": 3.35, "valence_top_at": "near k = (0.38, 0.38, 0)", "conduction_bottom_at": "Γ", "valence_spin_splitting_meV": 0, "valence_spin_splitting_coefficient_α_eV_Å": 0, "conduction_spin_splitting_meV": 0, "conduction_spin_splitting_coefficient_α_eV_Å": 0}, "ground_state": {"method": "r²SCAN+rVV10", "program": "dft", "energy_above_hull_meV_per_atom": 62, "magnetic_order": "none"}, "notes_on_the_results": {"notes": ["Without the coupling, neither edge is a threefold level that lies clear of the other bands, so no split-off energy is given.", "The remaining notes are on the crystal's structure and ground state.", "The crystal's relaxation began in space group C2/m with 12 atoms in the primitive cell, and ended within 0.03 Å of the higher symmetry of space group R-3m."]}, "run_times": {"this_property": ["r²SCAN single point, 2 runs (12 atoms): 9 s (50 k-points) and 13 s (5×5×5 k-mesh) on 4 vCPUs (Intel Xeon).", "r²SCAN single point with band energies, 3 runs (12 atoms, 50 k-points): from 6 s (bands at 15 k-points) to 11 s (bands at 36 k-points) on 4 vCPUs (Intel Xeon), summing to 25 s.", "r²SCAN+SOC single point with band energies (12 atoms, 50 k-points, with a search for the band edges over many further k-points): 10 s on 16 vCPUs (Intel Xeon).", "Together these used 5.8 vCPU-minutes."]}}